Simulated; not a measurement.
{"property": "migration barrier, by several methods", "host": "BN", "host_structure": "zinc-blende", "defect": "interstitial W", "charge": 2, "unpaired_electrons": 0, "definition": "The highest point of the lowest path that was found on which the guest can travel without end in at least one direction, counted from the defect's lowest form (a form is a relaxed local minimum), at a fixed charge and spin. As for diffusion in equilibrium, the path needn't pass through that form, though a guest that starts there has to get out of it first. The guest may take a host atom's site while that atom stays beside it (within 3.3 Å for the lowest form, unless the path has a lower one, and about 4.7 Å on the way, or 0.3 Å more in the larger cell). It leaves out the energy to form the defect, and any trapping at others. That path is r²SCAN's, for travel in all three dimensions. A rough first look in r²SCAN tried the charges +6, +5, +4, +3 and +2. This one was taken as the lowest of those over part of the gap. It needn't be the stable one at a given Fermi level.", "in_every_method": "The structures are r²SCAN's, in fixed supercells on the host's r²SCAN lattice, and the other methods' values are at those. A method shares the doubts of those that it builds on. There is no zero-point, thermal or spin–orbit term, and the two functionals have no added dispersion term. The values are for supercells with no spin polarisation, and a state with opposite moments on two parts of the defect can be lower. A charged cell has a uniform background, and no correction, which would nearly cancel in a barrier.", "check_against_measurements": "Only the two functionals were set against measurements of anything like this defect. The search can miss a lower form or path, which no later method would mend, and a measured barrier can include trapping or be along a harder direction.", "methods": [{"method": "r²SCAN", "program": "dft", "how": "Plane-wave PAW DFT, on the host's r²SCAN lattice, with the supercell fixed and all atoms free. Forms were relaxed from many starts and joined by climbing-image elastic bands, in r²SCAN at 420 eV, in 128 sites with one mean-value k-point. The search then went on from its low forms and hops in 432 sites with the Γ point. In all it took 118 relaxations and 99 bands in r²SCAN. r²SCAN's barrier is from single points on the deciding structures, at 520 eV with one mean-value k-point. Those runs were made earlier, and aren't among the times below.", "known_error": "It missed 10 loosely measured barriers of interstitials, most in nitrides, by 0.43 eV on average (at worst 1.15 too low).", "barrier_eV": 2.13}, {"method": "HSE06", "program": "dft", "how": "r²SCAN's value, plus the change from r²SCAN to HSE06 in self-consistent single points, in 128 sites at 520 eV with one mean-value k-point.", "known_error": "With its own structures it did about as well as r²SCAN on those.", "doubts": ["Some of these results are doubtful; see the notes after them."], "barrier_eV": 2.17, "notes_on_the_results": {"doubts": ["r²SCAN's value in the smaller cell, where this and the later corrections are taken, differs from the larger cell's by 0.29 eV."]}}, {"method": "RPA+ on r²SCAN's orbitals", "program": "dft", "how": "r²SCAN's value, plus the change from r²SCAN to exact exchange with random-phase correlation and a local short-range correction, evaluated once on r²SCAN's orbitals. That is for the whole cell of 128 sites at 500 eV, without the cores' correlation, at the one k-point (½, ½, 0).", "known_error": "It wasn't checked on this sort of defect, and was no nearer than r²SCAN to other guests' measured barriers. Another k-point moved its change by up to 0.24 eV in a test with a small gap, and by 0.03 or less in four others.", "barrier_eV": 2.06, "each_run_with_its_scf": ["13.1 minutes on 32 vCPUs, with 22 GiB", "14.8 minutes on 32 vCPUs, with 22 GiB"]}, {"method": "RPA+ on HSE06's orbitals", "program": "dft", "how": "HSE06's value, plus the change from HSE06 to exact exchange with random-phase correlation and a local short-range correction, evaluated once on HSE06's orbitals. That is for the whole cell of 128 sites at 500 eV, without the cores' correlation, at the one k-point (½, ½, 0).", "known_error": "It wasn't checked on this sort of defect, and was no nearer than r²SCAN to other guests' measured barriers. Other k-points moved its change by up to 0.05 eV in five hops in Si and Ge.", "barrier_eV": 2.09, "each_run_with_its_scf": ["17.1 minutes on 32 vCPUs, with 28 GiB", "17.4 minutes on 32 vCPUs, with 28 GiB"]}, {"method": "CCSD(T) embedded in RPA+", "program": "dft", "how": "The value in RPA+ on HSE06's orbitals, plus the change when coupled cluster with singles, doubles and perturbative triples replaces it for 68 electrons on and around 1 W, 8 B and 7 N, in the same cell and at the same k-point. It keeps about 8 to 11 virtual natural orbitals for each occupied one, with an MP2 correction for more. The rest of the crystal stays in RPA+.", "known_error": "It wasn't checked on this sort of defect, and was no nearer than r²SCAN to other guests' measured barriers. A larger region or more virtual orbitals moved it by up to 0.03 eV in five simple closed-shell hops.", "barrier_eV": 2.1, "each_run_with_its_scf_and_rpa": ["50.3 minutes on 32 vCPUs, with 42 GiB", "52.1 minutes on 32 vCPUs, with 42 GiB"]}], "warnings_in_those_runs": {"correlation_precision": "With these settings, the correlated method runs partly below double precision."}, "structures": {"about": "r²SCAN's places in the smaller cell, in Å, of the atoms near the change, at the minimum and then at the saddle, where like atoms are paired by nearness. The saddle needn't lie beside the minimum, so the arrows needn't show a single hop, and an atom's periodic image may be nearer to the guest than the place that is shown. A star marks CCSD(T)'s region.", "unit_cell_ang": [[3.61, 0.0, 0.0], [0.0, 3.61, 0.0], [0.0, 0.0, 3.61]], "supercell_ang": [[0.0, 7.219, 7.219], [7.219, 0.0, 7.219], [7.219, 7.219, 0.0]], "atoms": ["W* 0.00 0.00 0.00 → -0.33 -0.32 -0.23", "B* -1.31 -1.31 -0.72 → -1.84 -1.03 -0.91", "B* 1.34 1.34 -0.54 → 1.12 1.09 -0.84", "N* -1.95 -0.18 0.01 → -1.97 0.34 0.43", "N* -0.18 -1.95 0.01 → 0.27 -1.97 0.35", "N* -1.88 -1.88 -1.81 → -1.89 -1.95 -1.86", "N* 1.94 1.94 -1.67 → 1.95 1.95 -1.66", "B* -0.88 -2.70 1.09 → -0.81 -2.69 1.11", "B* -2.70 -0.88 1.09 → -2.69 -0.78 1.18", "B* 0.93 -2.67 -0.77 → 1.05 -2.69 -0.73", "B* -2.67 0.93 -0.77 → -2.69 1.09 -0.69", "B* -0.63 1.27 1.33 → -0.91 1.15 1.24", "N* 0.20 2.07 0.24 → 0.07 1.92 0.17", "N* 2.07 0.20 0.24 → 1.93 0.07 0.15", "N* 0.04 0.04 -1.86 → 0.27 0.26 -1.88", "B* 1.27 -0.63 1.33 → 1.12 -0.92 1.18", "B -2.73 -2.73 -0.75 → -2.67 -2.74 -0.75", "B -2.68 -0.84 -2.60 → -2.66 -0.83 -2.65", "N -3.58 -1.78 0.17 → -3.51 -1.69 0.16", "B 2.83 2.83 -0.72 → 2.80 2.80 -0.72", "N -3.56 0.07 -1.67 → -3.51 0.08 -1.61", "N 0.18 0.18 2.11 → 0.07 0.08 2.00", "N -3.52 1.87 0.17 → -3.57 1.95 0.18", "N -3.53 0.08 1.97 → -3.57 0.10 2.03", "N 1.87 -3.52 0.17 → 1.92 -3.55 0.18", "N -1.78 -3.58 0.17 → -1.72 -3.54 0.16", "N 0.08 -3.53 1.97 → 0.08 -3.55 2.01", "N -1.72 1.92 2.00 → -1.75 1.97 2.06", "B 2.91 1.07 1.16 → 2.82 1.00 1.08", "B 1.07 2.91 1.16 → 1.00 2.81 1.09", "N 0.07 -3.56 -1.67 → 0.09 -3.53 -1.64", "B -0.84 -2.69 -2.60 → -0.80 -2.68 -2.59", "N 1.92 -1.72 2.00 → 1.95 -1.74 2.04", "B 2.81 0.98 -2.56 → 2.82 0.99 -2.55", "B 0.98 2.81 -2.56 → 0.98 2.82 -2.55", "N -1.72 -1.72 1.98 → -1.72 -1.71 1.99", "N 1.92 3.73 0.19 → 1.90 3.70 0.17", "N 3.73 1.92 0.19 → 3.70 1.89 0.17", "B 2.84 -0.82 -0.74 → 2.83 -0.84 -0.75", "N 1.86 -1.70 -1.60 → 1.90 -1.72 -1.64", "N -1.70 1.86 -1.60 → -1.72 1.90 -1.62", "B 0.99 -0.84 -2.59 → 1.05 -0.82 -2.61", "B -0.82 2.84 -0.74 → -0.84 2.82 -0.74", "B -0.84 0.99 -2.59 → -0.81 1.03 -2.60", "B -4.45 -0.83 -0.74 → -4.45 -0.81 -0.73", "B -4.43 0.98 1.06 → -4.45 1.00 1.09", "B -2.62 0.97 2.87 → -2.65 1.00 2.92", "B -2.63 2.79 1.05 → -2.65 2.84 1.09", "B 0.98 -4.43 1.06 → 0.99 -4.44 1.08", "B -0.83 -4.45 -0.74 → -0.81 -4.44 -0.73", "N 1.95 1.95 2.04 → 1.89 1.89 1.97", "B 2.79 -2.63 1.05 → 2.82 -2.64 1.08", "B 0.97 -2.62 2.87 → 0.98 -2.64 2.91", "N -1.74 0.07 -3.45 → -1.72 0.08 -3.45", "N 3.70 0.09 -1.64 → 3.70 0.09 -1.64", "N 0.09 3.70 -1.64 → 0.08 3.70 -1.63", "N 1.90 0.09 -3.45 → 1.92 0.09 -3.47", "N 0.09 1.90 -3.45 → 0.08 1.93 -3.47", "B -0.82 -0.82 2.91 → -0.84 -0.83 2.91", "N 0.07 -1.74 -3.45 → 0.09 -1.72 -3.45", "N -3.56 -3.56 -1.66 → -3.56 -3.56 -1.64", "N -3.55 -1.74 -3.48 → -3.56 -1.72 -3.47", "B 0.99 4.61 -0.73 → 0.98 4.61 -0.73", "B 4.61 0.99 -0.73 → 4.61 0.98 -0.73"]}, "run_times": ["r²SCAN single point, in the DFT code, 3 runs (129 atoms): 7 to 8 s each on 16 vCPUs (AMD EPYC).", "HSE06 single point, in the DFT code, 2 runs (129 atoms): 29 to 37 s each on 16 vCPUs (AMD EPYC).", "RPA+ single point on r²SCAN's orbitals, in the DFT code, 2 runs (129 atoms): 786 to 891 s each on 32 vCPUs (AMD EPYC).", "RPA+ single point on HSE06's orbitals, in the DFT code, 2 runs (129 atoms): 1,029 to 1,044 s each on 32 vCPUs (AMD EPYC).", "CCSD(T) within RPA+ single point on HSE06's orbitals, in the DFT code, 2 runs (129 atoms): 3,019 to 3,127 s each on 32 vCPUs (AMD EPYC)."]}